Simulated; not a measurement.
{"formula": "MoRu6Ga5", "space_group": "Immm", "property": "optical response and colour of a metal", "method": {"name": "r²SCAN", "program": "dft", "known_error": "In our tests on 21 metals, its reflectance near 633 nm missed the measured one by 4 percentage points in the median, but by 19 to 28 in copper, TiN and AuAl₂, and in an earlier test by 38 in VN."}, "notes": ["The spectrum is that of independent particles, without local fields or spin–orbit coupling. The free electrons' damping isn't calculated, but taken as 0.1 eV. The transitions between bands are smeared by 0.1 eV, and their lifetimes, which would smooth peaks and dips, are left out.", "A reflectance is a flat surface's at normal incidence, and the colour is that of its mirror reflection in daylight. They and ε are means over polarisations. The film is free-standing and has that mean ε, and the sunlight is AM1.5G. The sphere is far smaller than the wavelength, and a value for a range is a mean over photon energy.", "The lowest plasmon is taken as the first energy at which ε₁ rises through zero with an ε₂ under 2, or under 5 if that zero is sharp. The strongest peak of energy loss can lie far higher. Over 8 eV ε₁ often grazes zero, so the plasmon can be many eV wide, and another zero could have counted. Its energy hasn't been tested against measurement."], "structure": {"cell": {"a": 4.272, "b": 6.019, "c": 12.767}, "sites": [["Mo", "2a", 0, 0, 0], ["Ru", "4h", 0, 0.2448, 0.5], ["Ru", "8l", 0, 0.2527, 0.1675], ["Ga", "2d", 0.5, 0, 0.5], ["Ga", "4i", 0, 0, 0.3313], ["Ga", "4j", 0.5, 0, 0.1621]], "relaxed_in": "r²SCAN", "starting_structure": "a calculated one from the Alexandria database"}, "values": {"unscreened_plasma_energy_of_free_electrons_eV": 3.66, "least_unscreened_plasma_energy_over_polarisations_eV": 2.74, "polarisation_of_plasmon_and_onset": "along a", "lowest_plasmon_eV": 21.76, "interband_onset_eV": null, "reflectance_percent": {"450 nm": 55, "550 nm": 53, "633 nm": 51, "650 nm": 51}, "permittivity_at_633_nm": {"ε1": 11, "ε2": 23}, "interband_ε2": {"0.5 eV": 53, "0.75 eV": 41, "1 eV": 31, "1.25 eV": 23, "1.5 eV": 21, "2 eV": 23, "3 eV": 22, "5 eV": 8.7}, "colour_CIELAB": {"L*": 77, "a*": 0, "b*": -2, "C*": 2}, "sunlight_absorbed_by_an_opaque_piece_percent": 45, "daylight_through_a_10_nm_film_percent": 18, "width_of_hyperbolic_range_eV": 0.0, "absorption_of_a_small_sphere_in_water_um2_per_um3": {"400 to 700 nm": 9.4, "700 to 1350 nm": 5.0}, "mean_interband_ε2_from_800_to_2500_nm": 32}, "ground_state": {"method": "r²SCAN", "program": "dft", "energy_above_hull_meV_per_atom": 0, "magnetic_order": "none"}, "notes_on_the_results": {"notes": ["The free electrons' plasma energy is 3.66 eV (4.3 along a, 3.7 along b and 2.7 along c). The plasmon is given for light polarised along a, where the crystal conducts best. That polarisation's ε₁ first rises through zero at 1.15 eV, but with an ε₂ of 22 that is too damped to count as a plasmon. The lowest zero that is sharp, or has little loss, is the plasmon at 21.76 eV.", "For light polarised along a, the ε₂ of the transitions between bands is already over 1 at 0.3 eV, the lowest energy that is looked at, so no onset is given. A clear window, in which it stays under 1 just above the plasmon, is looked for only where the plasmon lies under 5 eV.", "At 633 nm, depending on the polarisation, it reflects 52% along a, 48% along b and 52% along c, a contrast of 4 points.", "The absorption of a small sphere of it in water has no strong, clear peak between 0.5 and 5 eV, but rises to 60 μm² per μm³ by 5 eV. The sphere's plasmon needs ε₁ near −3.5 and a small ε₂.", "From 2.82 eV to 3.64 eV, ε₁ is negative for one polarisation and positive for another, and that is the widest of several such stretches. But to count as hyperbolic it has to be larger in size than ε₂ in both, and no such range is 0.05 eV wide. Within that stretch it comes nearest at 2.92 eV, where ε is 1.8 + 22i along a, 2.4 + 25i along b and −1.4 + 23i along c."]}, "run_times": {"this_property": ["r²SCAN single point with independent-particle optics (12 atoms, 432 k-points, 176 bands, k·p interpolation between the k-points): 4.2 min on 4 vCPUs (AMD EPYC)."]}}